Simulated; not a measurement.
{"formula": "Cu3AsS4", "space_group": "Pmn2_1", "property": "spin–orbit splittings at the band edges", "method": {"name": "r²SCAN with spin–orbit coupling", "program": "dft", "known_error": "In our tests on 11 semiconductors with no atom heavier than tellurium, r²SCAN's split-off energies were typically 5% under the measured ones (in Carrier and Wei, arXiv:cond-mat/0403409), while its gaps are usually too narrow, and its spin splittings have had only one test against measurement (Sakano et al., arXiv:1205.3005)."}, "notes": ["The bands, and so the gap, were made self-consistent with spin–orbit coupling, with no atom moved.", "The remaining notes are on the crystal's structure and ground state.", "r²SCAN puts Cu's and Ag's filled d levels too high, so such a compound's gap is typically 0.6 to 1.1 eV too narrow, and can close."], "caution": "Some of these results are doubtful; see the notes after them.", "values": {"r²SCAN_gap_without_the_coupling_eV": 0.16, "r²SCAN_gap_with_the_coupling_eV": 0.16, "valence_top_at": "Γ", "conduction_bottom_at": "Γ", "valence_spin_splitting_meV": 2, "valence_spin_splitting_coefficient_α_eV_Å": 0.15, "conduction_spin_splitting_meV": 0, "conduction_spin_splitting_coefficient_α_eV_Å": 0.17}, "measured": ["Measured: band gap 1.24 eV.", "Measured: band gap 1.3 eV (enargite).", "Measured: band gap 1.28 eV (enargite)."], "structure": {"cell": {"a": 7.375, "b": 6.408, "c": 6.125}, "sites": [["Cu", "2a", 0, 0.1597, 0], ["Cu", "4b", 0.2493, 0.3284, 0.5047], ["As", "2a", 0, 0.8298, 0.4982], ["S", "2a", 0, 0.1573, 0.372], ["S", "2a", 0, 0.8269, 0.8647], ["S", "4b", 0.2489, 0.6625, 0.3748]], "relaxed_in": "r²SCAN", "starting_structure": "a measured one from the Crystallography Open Database"}, "ground_state": {"method": "r²SCAN", "program": "dft", "energy_above_hull_meV_per_atom": 24, "magnetic_order": "none"}, "notes_on_the_results": {"notes": ["r²SCAN's gap with the coupling, 0.16 eV, is well under HSE06's with spin–orbit coupling, 0.94, which can make the spin splittings many times too large.", "Without the coupling, neither edge is a threefold level that lies clear of the other bands, so no split-off energy is given.", "Spins at the valence edge: the band's two branches lie 1.7 meV apart. The edge lies 0.008 Å⁻¹ from Γ, where time reversal makes them meet, and under 1 meV higher than the band there. Near Γ they part by 2αk, with a linear coefficient α of 0.15 eV Å along [1 0 0], 0.11 along [0 1 0], and next to nothing at right angles to both. The spins turn the opposite way to k as k goes round the point, in Dresselhaus's pattern. Their component along any one axis makes up at most 65% of their squared length, with each direction of k weighted by its splitting squared.", "Spins at the conduction edge: the band's two branches lie within 1 meV of each other. Near Γ they part by 2αk, with a linear coefficient α of 0.17 eV Å along [1 0 0], 0.07 along [0 1 0], and next to nothing at right angles to both. The spins circle round the point at right angles to k, in Rashba's pattern. Their component along any one axis makes up at most 85% of their squared length, with each direction of k weighted by its splitting squared."]}, "run_times": {"this_property": ["r²SCAN+SOC single point with band energies (16 atoms, 54 k-points, with a search for the band edges): 9.0 min on 16 vCPUs (AMD EPYC)."]}}